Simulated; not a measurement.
{"material": "amorphous SiO₂/largely crystalline HfO₂ with an oxide layer of 50% Ge and 50% Li, at 3.6×10¹⁴ cations/cm²", "family": "thinner and thicker dipole layers between amorphous silica and largely crystalline hafnia", "design": {"dopant": "Li", "codopant": "Ge", "share": 50, "cations": 4}, "added_cations_1e14_per_cm2": {"Ge": 1.81, "Li": 1.81}, "method": "Learned potentials made this structure. NEP89 quenched the two films, and PET-MAD relaxed them, and then, with every mass set to 25 u, melted the middle of the stack at 5000 K, held it at 3200 K for 4.5 ps, cooled it to 1400 K in 9 ps and then to 100 K, and relaxed it. r²SCAN at 500 eV (PAW, Γ point, dipole correction) then relaxed it for up to 12 steps, towards 0.12 eV/Å. Atoms tagged 0 stayed where the potentials put them, and those tagged 2 moved as one body. The undoped stacks' and crystalline oxides' values were calculated beforehand in the DFT code, with the same PAW files. A threshold shift is the vacuum step of a blank, which is the same stack with a layer of HfO₂, less this stack's. The blank's layer has as many cations as this one. What HSE06 adds to the blank is taken from a blank with eight. No cell was tested for whether bonds still join the silica to the hafnia.", "check_against_measurements": "At this dose the method failed its check. With La, Al and Y, mean shifts from the blank were 0.165 V off, where predicting no shift gives 0.166, though the three came out in the measured order. From the stack with no layer, which wasn't the check's zero, they were 0.05 V off. The measured values were interpolated or scaled from other doses, and the other elements and quantities are unchecked at this one. No measured shift was compared for Ge. No measured shift was compared for Li.", "limits": "There is no silicon channel, gate metal or fixed charge, and the layer was put at the interface by hand. The potentials have no explicit long-range electrostatics. PET-MAD's energies favour large dipoles more than r²SCAN's do, so it probably exaggerates differences between layers. The slab's free faces can set its gap. The melt's height is fixed by an assumed volume for each oxide, which the added thickness mostly repeats.", "note": "This is one small glass. Its step scatters from glass to glass by 0.6 to 1.2 V, depending on the layer, so only the mean of many is a prediction. A state's shares are as the DFT code divides it among the atoms, and another division would give other shares.", "zero_of_the_shifts": "The blank only adds HfO₂ to HfO₂, which should shift nothing, yet its vacuum step lies 0.21 ± 0.05 V from that of the stack with no layer, for an unknown cause. So the zero of these shifts is unsure by about that much, and those from the blank were mostly more negative than the measured ones.", "threshold_shift_of_all_cells_V": {"mean": -0.476, "standard_error": 0.076, "cells": 126, "mean_from_the_stack_with_no_layer": -0.257}, "r2SCAN": {"vacuum_step_hafnia_less_silica_eV": -0.097, "slab_gap_eV": 4.053, "highest_filled_state_shares": {"O": 0.95, "Si": 0.0, "Hf": 0.05, "Ge": 0.0, "Li": 0.0}, "lowest_empty_state_shares": {"O": 0.6, "Si": 0.11, "Hf": 0.2, "Ge": 0.06, "Li": 0.02}, "threshold_shift_V": -0.823, "largest_force_left_eV_per_angstrom": 0.105, "dopants": {"Ge": {"effective_coordination_number": 4.14, "oxygen_bond_angstrom": 1.775, "share_of_its_oxygens_on_Si": 0.25, "share_of_its_oxygens_on_Hf": 0.75}, "Li": {"effective_coordination_number": 3.06, "oxygen_bond_angstrom": 1.942, "share_of_its_oxygens_on_Si": 0.83, "share_of_its_oxygens_on_Hf": 0.83}}, "Si_O_Si_bridges": 43, "oxygens_on_one_Si": 10, "O_O_bonds": 0}, "structure_from_the_learned_potentials": {"cell_angstrom": [10.5, 10.5, 27.0], "elements": "O Si O Si O O O O O O Si O Si O O O O Si O Si O O O Si O O Si O O O O Si Si Si O O Si O Si O O O O O O O Si Si Si O Si O Si Si O Si O O O O Si O Si Si O O O O O O Si O O Hf O O Hf Hf Hf Hf O Hf O O Hf O Hf Hf Hf Hf O Hf O O O Hf O O Hf Hf O O O O O O O O O O O Hf Hf O O O O O Hf O Hf Hf O Hf Hf O O O Hf O O O O O O O Hf O O O O O O O O O O Ge Li Li O Ge O", "tags": "011100111010010010100100011001100000111000110001110100000111101111111011211212222112122221111221122112222122121211212221211211122221121111121211111111111", "positions_angstrom": [[3.092, 1.121, 7.38], [0.831, 9.332, 10.253], [7.216, 6.195, 11.535], [6.665, 10.422, 10.247], [2.183, 6.984, 5.589], [3.866, 6.94, 7.63], [1.783, 2.12, 9.493], [10.276, 8.216, 9.689], [3.844, 2.03, 11.201], [9.058, 6.115, 8.298], [4.694, 0.989, 12.102], [5.565, 9.463, 7.222], [1.804, 0.98, 8.346], [2.803, 5.97, 9.816], [3.583, 2.873, 5.566], [0.832, 9.074, 6.228], [8.98, 2.097, 10.473], [8.568, 6.41, 6.788], [1.766, 10.049, 9.14], [7.041, 9.083, 7.783], [3.903, 4.361, 7.863], [10.433, 10.438, 10.999], [1.005, 6.893, 7.901], [4.42, 4.039, 6.349], [9.868, 6.897, 5.898], [5.289, 10.392, 11.085], [9.562, 4.44, 14.522], [9.535, 0.22, 5.219], [8.294, 2.97, 7.849], [9.079, 1.499, 16.246], [6.766, 1.337, 9.417], [8.001, 0.454, 5.752], [0.483, 0.132, 5.954], [3.167, 1.306, 5.775], [6.786, 10.088, 5.014], [8.024, 4.979, 6.165], [6.379, 5.061, 10.636], [2.436, 9.635, 16.13], [2.395, 7.819, 12.539], [7.524, 7.674, 7.03], [7.779, 2.079, 5.574], [0.487, 0.898, 7.401], [6.87, 9.078, 9.367], [1.889, 6.307, 12.284], [7.997, 10.326, 7.281], [5.934, 3.531, 6.556], [3.774, 6.914, 5.985], [7.853, 2.57, 9.367], [2.282, 2.418, 11.004], [3.764, 0.348, 13.288], [7.532, 3.424, 6.497], [5.768, 1.723, 13.099], [3.947, 5.738, 8.736], [5.308, 9.598, 5.625], [4.627, 8.132, 5.274], [0.841, 7.464, 6.377], [4.285, 0.281, 5.207], [7.244, 3.982, 9.838], [9.81, 8.779, 14.504], [2.817, 2.71, 14.584], [9.161, 0.778, 11.459], [4.343, 5.45, 5.521], [10.373, 6.718, 9.051], [7.067, 5.244, 12.893], [0.289, 5.67, 10.213], [2.062, 3.972, 11.294], [5.782, 3.202, 15.739], [5.314, 5.723, 9.642], [7.858, 10.344, 11.3], [1.712, 0.873, 5.143], [1.737, 5.478, 10.913], [7.598, 1.602, 18.35], [3.62, 3.238, 19.979], [0.808, 8.317, 15.748], [2.516, 1.208, 18.112], [8.821, 8.485, 21.934], [0.962, 5.254, 16.84], [10.118, 3.234, 21.562], [2.206, 8.486, 20.461], [4.87, 3.234, 21.563], [6.341, 10.234, 20.171], [4.65, 1.97, 14.836], [7.424, 6.961, 16.377], [8.87, 6.733, 19.976], [8.694, 10.495, 17.883], [8.82, 1.487, 21.933], [10.117, 6.733, 21.561], [10.119, 10.233, 21.562], [7.454, 1.484, 20.458], [3.562, 6.734, 17.83], [10.45, 7.172, 17.166], [6.552, 4.962, 16.22], [5.472, 8.421, 14.972], [8.87, 10.233, 19.976], [3.572, 8.487, 21.937], [9.239, 0.099, 14.801], [4.969, 5.764, 16.936], [3.571, 4.991, 21.938], [2.205, 4.987, 20.462], [3.74, 9.315, 14.554], [0.005, 5.648, 14.992], [0.762, 4.984, 21.984], [3.571, 1.487, 21.936], [8.821, 4.986, 21.934], [1.092, 6.736, 20.173], [2.374, 5.18, 18.291], [8.871, 3.234, 19.975], [6.014, 8.483, 21.982], [2.559, 8.505, 18.385], [6.343, 3.234, 20.173], [0.752, 0.851, 14.783], [4.869, 10.233, 21.563], [0.937, 1.268, 16.904], [4.56, 0.371, 15.972], [6.013, 1.484, 21.984], [8.565, 4.107, 15.8], [1.092, 3.234, 20.174], [1.092, 10.236, 20.174], [7.456, 4.984, 20.458], [7.905, 8.552, 18.333], [2.204, 1.485, 20.462], [8.736, 6.631, 17.938], [1.883, 8.457, 13.947], [7.454, 8.485, 20.459], [3.656, 10.067, 17.807], [3.966, 7.979, 12.858], [7.59, 9.877, 16.089], [3.62, 10.235, 19.978], [4.868, 6.733, 21.562], [6.341, 6.734, 20.171], [3.621, 6.737, 19.978], [10.208, 1.468, 18.438], [9.99, 4.942, 18.153], [0.763, 8.484, 21.986], [10.394, 9.895, 16.795], [0.626, 3.231, 16.645], [9.066, 3.108, 17.756], [7.511, 4.863, 18.13], [0.03, 3.35, 13.83], [0.763, 1.483, 21.986], [2.313, 6.797, 16.208], [6.013, 4.983, 21.984], [6.017, 4.248, 12.053], [1.457, 1.674, 12.178], [5.146, 8.586, 17.586], [9.017, 1.136, 13.043], [6.378, 5.713, 14.24], [6.511, 8.492, 16.419], [5.238, 7.049, 13.772], [7.52, 2.501, 12.979], [1.874, 8.683, 11.285], [1.313, 2.213, 13.835], [8.468, 4.526, 13.255]]}, "structure_after_r2SCAN": {"cell_angstrom": [10.5, 10.5, 27.0], "elements": "O Si O Si O O O O O O Si O Si O O O O Si O Si O O O Si O O Si O O O O Si Si Si O O Si O Si O O O O O O O Si Si Si O Si O Si Si O Si O O O O Si O Si Si O O O O O O Si O O Hf O O Hf Hf Hf Hf O Hf O O Hf O Hf Hf Hf Hf O Hf O O O Hf O O Hf Hf O O O O O O O O O O O Hf Hf O O O O O Hf O Hf Hf O Hf Hf O O O Hf O O O O O O O Hf O O O O O O O O O O Ge Li Li O Ge O", "tags": "011100111010010010100100011001100000111000110001110100000111101111111011211212222112122221111221122112222122121211212221211211122221121111121211111111111", "positions_angstrom": [[3.092, 1.121, 7.38], [0.766, 9.374, 10.242], [7.221, 6.304, 11.425], [6.633, 10.466, 10.237], [2.183, 6.984, 5.589], [3.866, 6.94, 7.63], [1.739, 2.159, 9.449], [10.203, 8.323, 9.568], [3.785, 2.125, 11.124], [9.058, 6.115, 8.298], [4.659, 1.118, 12.046], [5.565, 9.463, 7.222], [1.804, 0.98, 8.346], [2.816, 5.977, 9.816], [3.583, 2.873, 5.566], [0.832, 9.074, 6.228], [8.976, 2.133, 10.418], [8.568, 6.41, 6.788], [1.764, 10.076, 9.168], [7.041, 9.083, 7.783], [3.903, 4.361, 7.863], [10.386, 10.48, 11.004], [1.005, 6.893, 7.901], [4.42, 4.039, 6.349], [9.868, 6.897, 5.898], [5.249, 10.478, 11.063], [9.477, 4.65, 14.483], [9.535, 0.22, 5.219], [8.294, 2.97, 7.849], [8.973, 1.818, 16.202], [6.738, 1.367, 9.384], [8.001, 0.454, 5.752], [0.483, 0.132, 5.954], [3.167, 1.306, 5.775], [6.786, 10.088, 5.014], [8.024, 4.979, 6.165], [6.377, 5.133, 10.599], [2.356, 9.918, 16.067], [2.398, 7.929, 12.556], [7.524, 7.674, 7.03], [7.779, 2.079, 5.574], [0.487, 0.898, 7.401], [6.85, 9.113, 9.366], [2.041, 6.362, 12.329], [7.997, 10.326, 7.281], [5.934, 3.531, 6.556], [3.774, 6.914, 5.985], [7.826, 2.594, 9.357], [2.212, 2.493, 10.962], [3.713, 0.546, 13.248], [7.532, 3.424, 6.497], [5.744, 1.878, 13.0], [3.947, 5.738, 8.736], [5.308, 9.598, 5.625], [4.627, 8.132, 5.274], [0.841, 7.464, 6.377], [4.285, 0.281, 5.207], [7.202, 3.991, 9.849], [9.75, 9.065, 14.453], [2.759, 2.971, 14.419], [9.124, 0.851, 11.446], [4.343, 5.45, 5.521], [10.355, 6.784, 9.048], [6.999, 5.456, 12.844], [0.295, 5.86, 10.295], [1.968, 4.039, 11.263], [5.668, 3.572, 15.506], [5.339, 5.777, 9.572], [7.824, 10.406, 11.293], [1.712, 0.873, 5.143], [1.753, 5.578, 10.953], [7.437, 1.928, 18.277], [3.448, 3.573, 19.918], [0.728, 8.626, 15.72], [2.372, 1.519, 18.059], [8.648, 8.819, 21.872], [0.838, 5.558, 16.781], [9.945, 3.568, 21.501], [2.034, 8.821, 20.4], [4.697, 3.569, 21.502], [6.169, 10.569, 20.11], [4.577, 2.229, 14.715], [7.328, 7.264, 16.312], [8.697, 7.068, 19.915], [8.565, 10.836, 17.832], [8.648, 1.821, 21.872], [9.945, 7.068, 21.5], [9.946, 10.568, 21.501], [7.282, 1.819, 20.397], [3.428, 7.059, 17.782], [10.304, 7.467, 17.08], [6.411, 5.313, 16.115], [5.459, 8.766, 14.949], [8.697, 10.568, 19.915], [3.399, 8.822, 21.876], [9.144, 0.357, 14.788], [4.844, 6.081, 16.879], [3.399, 5.325, 21.876], [2.033, 5.322, 20.401], [3.681, 9.539, 14.542], [-0.093, 5.879, 14.909], [0.589, 5.319, 21.923], [3.399, 1.822, 21.875], [8.648, 5.32, 21.873], [0.92, 7.071, 20.112], [2.234, 5.512, 18.245], [8.699, 3.569, 19.914], [5.842, 8.818, 21.92], [2.407, 8.836, 18.319], [6.17, 3.568, 20.112], [0.662, 1.126, 14.766], [4.696, 10.568, 21.502], [0.795, 1.607, 16.866], [4.453, 0.694, 15.924], [5.841, 1.818, 21.923], [8.451, 4.392, 15.758], [0.919, 3.569, 20.113], [0.92, 10.571, 20.112], [7.283, 5.319, 20.397], [7.693, 8.876, 18.23], [2.032, 1.82, 20.401], [8.611, 6.913, 17.884], [1.843, 8.599, 13.927], [7.282, 8.819, 20.397], [3.528, 10.394, 17.757], [3.953, 8.246, 12.818], [7.498, 10.204, 16.04], [3.448, 10.57, 19.917], [4.696, 7.068, 21.501], [6.169, 7.068, 20.11], [3.448, 7.072, 19.916], [10.06, 1.806, 18.398], [9.856, 5.245, 18.091], [0.59, 8.819, 21.924], [10.269, 10.212, 16.749], [0.537, 3.551, 16.551], [8.895, 3.428, 17.703], [7.364, 5.177, 18.037], [-0.062, 3.572, 13.742], [0.59, 1.818, 21.925], [2.194, 7.089, 16.169], [5.841, 5.318, 21.923], [5.946, 4.43, 12.044], [1.373, 1.775, 12.144], [4.993, 8.887, 17.533], [8.957, 1.317, 12.987], [6.34, 6.106, 14.122], [6.443, 8.811, 16.455], [5.558, 7.667, 13.486], [7.49, 2.731, 12.92], [1.754, 8.643, 11.262], [1.228, 2.44, 13.764], [8.354, 4.676, 13.233]]}, "run_times": ["melt and quench of 2 cells with the learned potential PET-MAD, 64 runs (153 atoms): 1,897 to 5,195 s each on 4 vCPUs (AMD EPYC, Intel Xeon).", "r²SCAN relaxation, 127 runs (153 atoms): 91 to 842 s each on 16 vCPUs (AMD EPYC, Intel Xeon).", "HSE06 single point, 4 runs (153 atoms): 380 to 517 s each on 16 vCPUs (AMD EPYC)."]}